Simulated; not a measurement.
{"reaction": "TaF4(OiPr) → TaF4(OH) + propene", "what": "Loss of an alkene from OiPr in tetrafluoro(isopropoxo)tantalum, in the gas", "ligands": {"OiPr": "isopropoxo", "OH": "hydroxo"}, "about": "Each species is calculated as one uncharged molecule in vacuum, in its lowest form found, whatever its form in a real solid, liquid or vapour. Molecules are chosen to fill series, and some have never been made.", "series": ["Loss of an alkene from X in TaF4X, in the gas", "Loss of an alkene from OiPr in Ta(OiPr)Z4, in the gas"], "method": {"program": "The DFT code, in Gaussian basis sets, with all electrons and scalar relativity (X2C).", "structures": "Shapes, conformers and spins were searched with the learned potential OrbMol-v2. The lowest few of each spin were then relaxed in PBE0-D3(BJ), which also gave the harmonic vibrations. That used x2c-TZVPPall on C and H, and the energies' basis on other atoms.", "energies": "Single points on those structures, each with a search for lower electronic states, in x2c-TZVPPall (quadruple zeta from K on) with added diffuse functions, and with no counterpoise correction. Open shells are unrestricted, and so is a singlet where that lowers it. Each species has the spin that is lowest in ωB97M-V, which is the main method. ωB97M(2) is a double hybrid.", "CCSD(T)": "On restricted Hartree–Fock orbitals, in x2c-TZVPPall, plus MP2's change on going to x2c-QZVPPall with added diffuse functions. Hf to Hg instead have cc-pwCVTZ-PP and cc-pwCVQZ-PP, with core potentials. The valence is correlated, with any shells just under it, and the rest is frozen. It isn't extrapolated to a complete basis.", "thermal_terms": "An ideal gas at 1 bar, of rigid rotors with PBE0-D3(BJ)'s unscaled harmonic vibrations. The entropy of modes under about 100 cm⁻¹ is damped by Grimme's formula. Only one conformer counts, so entropies and free energies of floppy molecules are rough. All the methods share these terms, and the spin–orbit shift.", "charges_and_bond_orders": "Intrinsic charges and spin populations come from the DFT code's own form of intrinsic atomic orbitals, and bond orders are Wiberg–Mayer indices in similar orbitals.", "spin_orbit_coupling": "Its shift is that of self-consistent two-component PBE0, in a triple-zeta basis with spin–orbit core potentials on heavy atoms. A light degenerate radical has its first-order lowering instead, and a free F, Cl or Br atom has its hydride's shift plus that lowering (an atom's from the DFT code's built-in PBE atom)."}, "check_against_measurements": "This kind of step is unchecked, as the check had no such case. On 16 measured enthalpies of reductive elimination (of H2, CH4, SiH4 or a halogen, mostly from groups 13 and 14), ωB97M-V is off by a mean of 11 kJ/mol (3.7%), and passes the marks that were set beforehand.", "check_of_the_search": "Of 139 random reactions that were searched again, with 2.5 times the effort and other random starts, 0 of 263 species and 2 of 32 saddles came out over 4 kJ/mol lower. The largest fall in a barrier was 41 kJ/mol (13%). The reaction enthalpies moved by a mean of 0.1 kJ/mol (0.04%). That leaves out 1 whose repeat hadn't ended.", "products_less_reactants": {"enthalpy_at_298_K_kJ_per_mol": {"ωB97M-V": 79.4, "PBE0-D3(BJ)": 89.2, "r²SCAN-D4": 82.5, "ωB97M(2)": 85.3, "CCSD(T)": 80.5}, "agreement": "The 5 values agree on its sign. They span 10 kJ/mol, or 12% of ωB97M-V's.", "its_parts_kJ_per_mol": {"ωB97M-V electronic energy": 91.8, "spin–orbit shift": 0.0, "PBE0-D3(BJ) zero-point energy": -13.7, "heating to 298 K": 1.4}, "PBE0-D3(BJ)_entropy_at_298_K_J_per_mol_K": 162, "ωB97M-V_Gibbs_energy_at_1_bar_kJ_per_mol": {"298 K": 31, "500 K": -5, "700 K": -41}, "D3(BJ)_dispersion's_part_of_PBE0's_value_kJ_per_mol": 10.6}, "barrier": {"path": "One step, in the reactant's spin, in which a hydrogen moves from the alkyl group's second carbon to the ligand's donor atom, whose bond to that group breaks. No other mechanism was searched, and one may be faster.", "search": "It's the lowest found in 24 tries with the learned potential OrbMol-v2, refined in PBE0-D3(BJ). Only the potential's own saddle, which lies close by, was followed downhill to both sides.", "check_against_measurements": "This kind of step is unchecked, as the check had no such case. A check on 9 measured activation energies (of β-hydride elimination from alkyls of B, Al and Ga, and of the decay of SiH4, Si2H6 and GeH4) missed its marks, as only 5 gave a saddle in PBE0. With ωB97M-V added for such saddles, 9 of the same cases give one, and ωB97M-V is off by a mean of 10 kJ/mol (6.3%), and most on Si2H6, whose saddle lies under its products. Its changes between like molecules are 83% off, and too few are clear for a verdict.", "from_the_separate_reactants_to_the_saddle_without_tunnelling": {"enthalpy_at_298_K_kJ_per_mol": {"ωB97M-V": 178.1, "PBE0-D3(BJ)": 181.8, "r²SCAN-D4": 168.0, "ωB97M(2)": 175.3, "CCSD(T)": 183.0}, "agreement": "The 5 values agree on its sign. They span 15 kJ/mol, or 8% of ωB97M-V's.", "its_parts_kJ_per_mol": {"ωB97M-V electronic energy": 195.3, "spin–orbit shift": -0.2, "PBE0-D3(BJ) zero-point energy": -17.2, "heating to 298 K": 0.2}, "PBE0-D3(BJ)_entropy_at_298_K_J_per_mol_K": -9, "ωB97M-V_Gibbs_energy_at_1_bar_kJ_per_mol": {"298 K": 181, "500 K": 182, "700 K": 182}, "D3(BJ)_dispersion's_part_of_PBE0's_value_kJ_per_mol": -2.2}, "saddle_in_PBE0-D3(BJ)": {"imaginary_wavenumber_cm⁻¹": 616, "breaking": [{"bond": "C–H", "length_Å": 1.173, "order": 0.62}, {"bond": "O–C", "length_Å": 2.497, "order": 0.08}], "forming": [{"bond": "O–H", "length_Å": 1.713, "order": 0.11}], "moving_hydrogen's_intrinsic_charge_e": 0.33, "centre's_intrinsic_charge_e": 2.06, "atoms_Å": "Ta 0.000 0.000 0.000; F -0.713 0.882 1.561; F -1.328 -1.313 0.416; F 0.952 -1.372 -0.879; F 1.647 0.805 0.451; C -2.763 2.878 -1.260; C -2.892 1.867 -0.293; C -3.728 0.690 -0.425; O -0.769 0.969 -1.254; H -1.815 2.280 -1.604; H -2.383 3.839 -0.928; H -3.477 2.889 -2.077; H -2.304 1.944 0.622; H -4.525 0.832 0.325; H -4.177 0.578 -1.408; H -3.194 -0.210 -0.103"}}, "rates": {"method": "Transition-state theory for this one path, with no tunnelling or recrossing. It's capped where the step or its reverse would outrun the collisions of hard spheres 5 Å across. It's the forward rate alone, in the high-pressure limit, so a small molecule at a reactor's pressure can be far slower, and a surface far faster. The rates aren't checked against measurements, and an error of 10 kJ/mol changes one 8-fold at 300 °C. The methods share their entropies, whose error can be tenfold too, and isn't in the spread.", "200 °C": {"log10_of_the_rate_per_s": {"ωB97M-V": -7.0, "PBE0-D3(BJ)": -7.4, "r²SCAN-D4": -5.9, "ωB97M(2)": -6.7, "CCSD(T)": -7.6}, "spread_across_methods_in_powers_of_ten": 1.7, "in_ωB97M-V": {"set_by": "the saddle", "ΔH_kJ_per_mol": 179, "log10_of_the_prefactor_of_exp(−ΔH/RT)_per_s": 12.7}}, "300 °C": {"log10_of_the_rate_per_s": {"ωB97M-V": -3.5, "PBE0-D3(BJ)": -3.8, "r²SCAN-D4": -2.6, "ωB97M(2)": -3.2, "CCSD(T)": -3.9}, "spread_across_methods_in_powers_of_ten": 1.4, "in_ωB97M-V": {"set_by": "the saddle", "ΔH_kJ_per_mol": 179, "log10_of_the_prefactor_of_exp(−ΔH/RT)_per_s": 12.8}}, "400 °C": {"log10_of_the_rate_per_s": {"ωB97M-V": -1.0, "PBE0-D3(BJ)": -1.3, "r²SCAN-D4": -0.2, "ωB97M(2)": -0.8, "CCSD(T)": -1.4}, "spread_across_methods_in_powers_of_ten": 1.2, "in_ωB97M-V": {"set_by": "the saddle", "ΔH_kJ_per_mol": 179, "log10_of_the_prefactor_of_exp(−ΔH/RT)_per_s": 12.9}}}, "species": [{"species": "TaF4(OiPr)", "name": "tetrafluoro(isopropoxo)tantalum", "formula": "C3H7F4OTa", "spin": "singlet", "starts_relaxed": {"by the learned potential": 32, "by DFT, until clearly higher": 4}, "in_PBE0-D3(BJ)": {"bonds_to_the_centre": [{"ligand": "F", "count": 2, "distances_Å": {"Ta–F": 1.885}, "bond_order": 0.76, "relaxed_force_constant_N_per_m": 390, "ligand's_intrinsic_charge_e": -0.5}, {"ligand": "F", "count": 2, "distances_Å": {"Ta–F": 1.866}, "bond_order": 0.8, "relaxed_force_constant_N_per_m": 406, "ligand's_intrinsic_charge_e": -0.48}, {"ligand": "OiPr", "count": 1, "distances_Å": {"Ta–O": 1.812}, "bond_order": 1.19, "relaxed_force_constant_N_per_m": 515, "ligand's_intrinsic_charge_e": -0.19}], "angles_degrees": {"F–Ta–F": [86, 87, 135, 161], "F–Ta–O": [99, 100, 112, 113]}, "centre's_charge_e": {"intrinsic": 2.15, "Bader": 3.19}, "dipole_moment_D": 4.93, "highest_filled_level_eV": -9.78, "orbital_gap_eV": 8.33, "zero_point_energy_kJ_per_mol": 281.2, "entropy_at_298_K_J_per_mol_K": 475, "strongest_harmonic_infrared_bands_[cm⁻¹,km/mol]": [[644, 247], [674, 195], [705, 119], [1073, 128], [1169, 446]], "atoms_Å": "Ta 0.000 0.000 0.000; F -1.101 -1.040 1.122; F -0.295 -1.317 -1.289; F 1.462 0.541 -1.056; F 1.129 0.184 1.473; C -2.329 2.741 -1.771; C -2.205 2.312 -0.328; C -3.432 1.608 0.203; O -1.081 1.439 -0.209; H -1.408 3.210 -2.117; H -3.143 3.460 -1.872; H -2.547 1.882 -2.407; H -1.968 3.176 0.299; H -4.284 2.288 0.181; H -3.670 0.738 -0.412; H -3.280 1.276 1.230"}}, {"species": "TaF4(OH)", "name": "tetrafluoro(hydroxo)tantalum", "formula": "HF4OTa", "spin": "singlet", "starts_relaxed": {"by the learned potential": 24, "by DFT, until clearly higher": 4}, "in_PBE0-D3(BJ)": {"bonds_to_the_centre": [{"ligand": "F", "count": 2, "distances_Å": {"Ta–F": 1.85}, "bond_order": 0.84, "relaxed_force_constant_N_per_m": 471, "ligand's_intrinsic_charge_e": -0.46}, {"ligand": "F", "count": 1, "distances_Å": {"Ta–F": 1.873}, "bond_order": 0.8, "relaxed_force_constant_N_per_m": 447, "ligand's_intrinsic_charge_e": -0.48}, {"ligand": "F", "count": 1, "distances_Å": {"Ta–F": 1.885}, "bond_order": 0.77, "relaxed_force_constant_N_per_m": 420, "ligand's_intrinsic_charge_e": -0.5}, {"ligand": "OH", "count": 1, "distances_Å": {"Ta–O": 1.867}, "bond_order": 1.06, "relaxed_force_constant_N_per_m": 411, "ligand's_intrinsic_charge_e": -0.31}], "angles_degrees": {"F–Ta–F": [89, 90, 123, 178], "F–Ta–O": [91, 118]}, "centre's_charge_e": {"intrinsic": 2.2, "Bader": 3.21}, "dipole_moment_D": 2.15, "highest_filled_level_eV": -11.15, "orbital_gap_eV": 8.92, "zero_point_energy_kJ_per_mol": 58.2, "entropy_at_298_K_J_per_mol_K": 372, "strongest_harmonic_infrared_bands_[cm⁻¹,km/mol]": [[366, 124], [569, 156], [664, 245], [699, 175], [3908, 227]], "atoms_Å": "Ta 0.000 0.000 0.000; F 1.756 -0.328 -0.482; F -0.582 -1.324 -1.191; F -0.854 -0.869 1.392; F 0.615 1.289 1.230; O -0.945 1.310 -0.937; H -0.976 2.242 -0.713"}}, {"species": "propene", "name": "propene", "formula": "C3H6", "smiles": "C=CC", "spin": "singlet"}], "run_times": ["search over shapes, conformers and spins, with the learned potential OrbMol-v2, 3 runs (7 to 16 atoms): 18 to 83 s each on 4 vCPUs (AMD EPYC, Intel Xeon).", "PBE0-D3(BJ) relaxations and vibrations, in the DFT code (16 atoms): 706 s on 8 vCPUs (AMD EPYC).", "single points in four functionals, with PBE0's charges and bond orders, in the DFT code, 2 runs (16 atoms): 124 to 159 s each on 8 vCPUs (AMD EPYC).", "PBE0-D3(BJ) relaxations and vibrations, in the DFT code, 2 runs (7 to 9 atoms): 12 to 383 s each on 4 vCPUs (AMD EPYC).", "single points in four functionals, with PBE0's charges and bond orders, in the DFT code, 2 runs (7 to 9 atoms): 27 to 84 s each on 4 vCPUs (AMD EPYC).", "PBE0 single points without and with spin–orbit coupling, in the DFT code, 2 runs (16 atoms): 16 to 17 s each on 8 vCPUs (AMD EPYC).", "CCSD(T) in a triple-zeta basis, and MP2 in a quadruple-zeta one, in the DFT code, 2 runs (16 atoms): 402 to 404 s each on 32 vCPUs (AMD EPYC).", "PBE0 single points without and with spin–orbit coupling, in the DFT code, 2 runs (7 to 9 atoms): 4 to 7 s each on 4 vCPUs (AMD EPYC).", "CCSD(T) in a triple-zeta basis, and MP2 in a quadruple-zeta one, in the DFT code (7 atoms): 34 s on 16 vCPUs (AMD EPYC).", "CCSD(T) in a triple-zeta basis, and MP2 in a quadruple-zeta one, in the DFT code (9 atoms): 7 s on 8 vCPUs (AMD EPYC).", "search for the saddle point, with the learned potential OrbMol-v2 (16 atoms): 223 s on 4 vCPUs (AMD EPYC).", "PBE0-D3(BJ) saddle search and vibrations, in the DFT code (16 atoms): 217 s on 8 vCPUs (AMD EPYC)."]}